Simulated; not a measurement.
{"formula": "BaYON", "space_group": "Pca2_1", "property": "relaxed structure and formation energy", "method": {"name": "r²SCAN", "program": "dft", "known_error": "On compounds other than oxides and halides in our tests, it missed measured formation enthalpies by 0.06 eV per atom and volumes by 1.6% on average. Its competing phases and elements may have used any of our builds. Put on one zero, their energies agreed within 0.13 meV per atom in nine of ten, but about one magnetic run in fifty ended in another state."}, "notes": ["The hull is built from a list of measured and predicted phases of these elements, in the same method. Most of those were relaxed by a learned potential and then loosely by DFT, which in a few left the potential's cell as it was.", "In our tests the cohesive energies of 22 transition metals missed by 0.4 eV per atom on average, and a compound carries its elements' errors in proportion.", "The formation energy is relative to bcc Ba, hcp Y (ferromagnetic in r²SCAN, unlike the real metal; the moments lower that metal by about 40 meV per Y atom), O₂ molecules and N₂ molecules.", "Our list of phases has no other structure of this formula, so none was compared.", "The gap in r²SCAN is typically 20 to 30% too narrow, by our tests."], "structure": {"cell": {"a": 7.164, "b": 8.492, "c": 5.519}, "sites": [["Ba", "4a", 0.0803, 0.1399, 0], ["Y", "4a", 0.0901, 0.6084, 0.0159], ["O", "4a", 0.0495, 0.1566, 0.4837], ["N", "4a", 0.0997, 0.5979, 0.4283]], "relaxed_in": "r²SCAN", "before_relaxation": {"source": "a calculated one from the Open Quantum Materials Database", "space_group": "Pca2_1", "cell": {"a": 7.052, "b": 8.434, "c": 5.729}, "sites": [["Ba", "4a", 0.0777, 0.1415, 0], ["Y", "4a", 0.0882, 0.6084, 0.0109], ["O", "4a", 0.0507, 0.1539, 0.4698], ["N", "4a", 0.1024, 0.595, 0.4052]]}}, "values": {"formation_energy_eV_per_atom": -2.223, "energy_above_hull_meV_per_atom": 137, "cohesive_energy_eV_per_atom": 5.67, "band_gap_eV": 2.2, "gap_is_direct": false, "least_direct_gap_eV": 2.27, "density_g_per_cm3": 5.07, "volume_Å3_per_atom": 20.99, "magnetic_order": "none", "dimensions_of_bonding": 3, "is_polar": true, "nearest_neighbours_Å": {"Y–O": 2.24, "Y–N": 2.27, "Ba–N": 2.6}, "neighbours": {"Ba": "1 N at 2.60 Å and 4 O at 2.66 to 2.86 Å [BaNO₄ trigonal bipyramid]", "Y": "1 O at 2.24 Å and 4 N (1 at 2.27, 2 at 2.28 and 1 at 3.25 Å) [distorted YON₄ trigonal bipyramid]", "O": "1 Y at 2.24 Å and 4 Ba at 2.66 to 2.86 Å", "N": "4 Y (1 at 2.27, 2 at 2.28 and 1 at 3.25 Å) and 1 Ba at 2.60 Å"}, "shortest_distances_of_other_pairs_Å": {"Y–Y": 3.56, "Ba–Y": 3.63, "Ba–Ba": 3.68}, "lowest_mixture_of_other_formulas": [{"formula": "BaO", "space_group": "Fm-3m", "share_of_atoms": 0.5, "formation_energy_eV_per_atom": -2.759, "structure_is_from": "the Materials Project"}, {"formula": "YN", "space_group": "Fm-3m", "share_of_atoms": 0.5, "formation_energy_eV_per_atom": -1.959, "structure_is_from": "the Materials Project"}], "energy_above_that_mixture_meV_per_atom": 137}, "notes_on_the_results": {"notes": ["DFT reaches this structure both by itself and after a learned potential has taken the relaxation's first steps. No distortion of lower symmetry was looked for, except any that an order of spins or orbitals brings, so the crystal may be unstable against one.", "Through its 4 O and 1 N, Ba shares edges with 4 Ba and 2 Y, and corners with 4 Ba (Ba–O–Ba 107 to 169°) and 4 Y. Through its 1 O and 4 N, Y shares edges with 2 Ba and 4 Y, and corners with 4 Ba and 4 Y (Y–N–Y 125 to 175°).", "No moments survive from a start with parallel spins.", "The band gap is indirect, from a point near k = (0.4, 0, 0) to Γ. The least direct gap lies at Γ. Here k is in the reciprocal axes of the conventional cell."]}, "run_times": {"relaxation_and_ground_state": ["The learned potential PET-MAD, first guess at the structure, which DFT may not use (16 atoms): 14 s on 4 vCPUs (AMD EPYC).", "r²SCAN single point, 3 runs (16 atoms): from 28 s (36 k-points, spin-polarised) to 32 s (120 k-points) on 4 vCPUs (AMD EPYC), summing to 91 s.", "r²SCAN relaxation, 2 runs (16 atoms): 19 s (24 k-points, 6 steps) and 33 s (36 k-points, 8 steps) on 4 vCPUs (AMD EPYC).", "r²SCAN single point with band energies (16 atoms, 36 k-points, bands at 56 k-points): 11 s on 16 vCPUs (AMD EPYC).", "r²SCAN single point with band energies (16 atoms, 36 k-points, bands at 12 k-points): 18 s on 4 vCPUs (AMD EPYC).", "Together these used 15 vCPU-minutes."]}}